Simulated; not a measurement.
{"formula": "BaZnSi", "space_group": "P6_3/mmc", "property": "electron–phonon coupling and superconductivity", "method": {"name": "Harmonic phonons and their coupling to the electrons by linear response in r²SCAN, without spin–orbit coupling, and then the isotropic Eliashberg equations, with an assumed μ* of 0.13, the conventional value (arXiv:cond-mat/9604124), which we take at the phonons' root mean square energy", "program": "dft", "known_error": "In our tests on 39 superconductors it gave 0.3 to 5.5 times the measured transition temperature, and typically 1.3 times, on 20 its λ was typically 1.5 times the value inferred from experiment, and a few metals that hardly superconduct, or don't, got transitions of up to 12 K."}, "notes": ["The mesh of phonons stands for a supercell 13 Å wide. The electrons' smearing of 0.4 eV, with which the phonons were calculated, can hide a weak charge-density wave. For the sums over the Fermi surface, the phonons and their coupling were interpolated onto a much denser mesh.", "With an eighth of the points on the mesh for the Fermi surface, λ comes out within 1%. The full mesh's density of states is within 3% of the converged one. The phonons' own mesh wasn't refined. At q = (0.5, 0, 0) and q = (0.5, 0, 0.5) in the reciprocal axes of the cell that is given, where a distortion would double the primitive cell, the phonons are merely interpolated, so an instability there could be missed.", "A transition temperature of zero means that none was found down to 0.1 K."], "structure": {"cell": {"a": 4.351, "c": 9.844}, "sites": [["Ba", "2a", 0, 0, 0], ["Zn", "2c", "1/3", "2/3", 0.25], ["Si", "2d", "1/3", "2/3", 0.75]], "relaxed_in": "r²SCAN", "starting_structure": "a measured one from the Crystallography Open Database"}, "values": {"electron_phonon_coupling_lambda": 0.22, "lambda_by_the_element_that_moves": {"Ba": 0.07, "Zn": 0.05, "Si": 0.1}, "three_lowest_branches_share_of_lambda_percent": 19, "most_strongly_coupled_share_of_the_zone_that_gives_half_of_lambda_percent": 17, "superconducting_temperature_K": 0.0, "superconducting_temperature_at_other_mu_star_K": {"0.10": 0, "0.16": 0}, "superconducting_temperature_anisotropic_K": 0.0, "sommerfeld_coefficient_with_phonon_enhancement_mJ_per_K2_per_mol_of_formula_units": 1.8, "states_of_both_spins_at_fermi_level_per_eV_per_atom": 0.21, "plasma_energy_eV": 2.1, "root_mean_square_fermi_speed_1e6_m_per_s": 0.47, "coupling_weighted_logarithmic_mean_phonon_energy_meV": 15, "coupling_weighted_root_mean_square_phonon_energy_meV": 20, "lambda_times_mean_square_phonon_energy_meV2": 86, "phonon_energy_below_which_half_of_lambda_lies_meV": 18, "highest_phonon_energy_meV": 36}, "ground_state": {"method": "r²SCAN", "program": "dft", "energy_above_hull_meV_per_atom": 0, "magnetic_order": "none"}, "run_times": {"this_property": ["r²SCAN single point, 2 runs (6 atoms): 10 s (81 k-points) and 22 s (720 k-points) on 4 vCPUs (Intel Xeon).", "r²SCAN relaxation (6 atoms, 324 k-points, 2 steps): 8 s on 4 vCPUs (Intel Xeon).", "r²SCAN DFPT electron–phonon coupling with its ground state, Boltzmann resistivity and Eliashberg equations (6 atoms, 486 k-points, 18-point q-mesh, 9,216-point fine k- and q-mesh): 13 min on 60 vCPUs (Intel Xeon).", "Together these used 13 vCPU-hours."]}}